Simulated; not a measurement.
{"formula": "FePd5Pt2", "space_group": "Pbam", "property": "magnetocrystalline anisotropy and orbital moments", "method": {"name": "r²SCAN with spin–orbit coupling, in the projected form, by second variation, summed by tetrahedra, without the spins' canting", "program": "dft", "known_error": "On 20 ferromagnetic metals in our tests, given their measured structures and orders, it had the measured easy direction for 16 and the anisotropy constant within a factor of two for 10, but another order can reverse its sign. r²SCAN has no unique form for spins that can tilt. On 60 random magnets with small cells, in the DFT code but with smearing, older PAW data and coarser k-meshes, the spin–orbit part in its multicollinear form, which we trust less, differed from the projected form's by a median of 21%, and had the other sign for 6."}, "notes": ["The anisotropy field is 2K/M, the magnetic hardness is √(K/μ₀M²), and the bound on the energy product is for a coercivity as large as that field.", "With so heavy an element, second variation can be a third off a self-consistent result.", "The anisotropy is for 0 K, and includes the dipolar energy. We haven't tested the orbital moments against measurements.", "An element's sites are numbered as they come in the structure.", "The remaining notes are on the crystal's structure and ground state.", "r²SCAN puts the magnetic metals Cr, Fe and Co too low in energy beside many of their compounds, so one that has been made can seem unstable, most of all where that element is among its competing phases.", "r²SCAN can give a metal moments that are too large, or that the real one lacks, and can choose the wrong order."], "structure": {"cell": {"a": 5.502, "b": 11.033, "c": 3.887}, "sites": [["Fe", "2a", 0, 0, 0], ["Pd", "2c", 0, 0.5, 0], ["Pd", "4g", -0.0045, 0.2449, 0], ["Pd", "4h", 0.2528, 0.8757, 0.5], ["Pt", "4h", 0.2406, 0.1205, 0.5]], "relaxed_in": "r²SCAN", "starting_structure": "a calculated one from the Alexandria database"}, "values": {"anisotropy_constant_MJ_per_m3": 1.59, "anisotropy_energy_meV_per_magnetic_atom": 1.2, "easy_axis": "c", "hard_axis": "a", "direction_is_clear_of_the_k_point_error": true, "anisotropy_field_T": 7.0, "magnetic_hardness_parameter": 2.47, "bound_on_the_energy_product_kJ_per_m3": 65, "spin_magnetisation_T": 0.57, "orbital_moments_μB": {"spins along c": {"Fe": 0.071, "Pd1": 0.034, "Pd2": 0.022, "Pd3": 0.002, "Pt": 0.125}, "spins along b": {"Fe": 0.089, "Pd1": 0.02, "Pd2": 0.02, "Pd3": 0.024, "Pt": 0.121}}}, "ground_state": {"method": "r²SCAN", "program": "dft", "energy_above_hull_meV_per_atom": 8, "magnetic_order": "ferromagnetic"}, "notes_on_the_results": {"notes": ["Spin–orbit coupling is added to the collinear state by second variation. In r²SCAN the spin moments within atomic spheres are Fe 3.58, Pd1 0.37, Pd2 0.28, Pd3 0.34, Pt 0.40 μB. The magnetic atoms are taken to be those of Fe.", "The easiest direction is c. Spins along b cost 1.17 meV per magnetic atom more, and along a, the hardest, 1.73. The barrier between the first two is K = 1.59 MJ/m³, to within about 0.08 from the k-points and how they are summed.", "In meV per magnetic atom, the energy along b less that along c is made of +1.15 from spin–orbit coupling in second variation with smearing, −0.01 from removing the smearing and +0.02 from the dipolar fields between the atoms (without a sample's shape). Half the change in each element's spin–orbit energy is Fe −0.47, Pd −0.18, Pt +1.66. That splits what two elements cause together equally between them, and would add up to the first part if second order were exact.", "Orbital moments are means over a site's atoms, projected on orthogonalised (Löwdin) atomic orbitals, in second variation, and positive where parallel to the atom's spin.", "The dipolar part is summed over the spin density of the run without spin–orbit coupling. It leaves out each atom's field on itself, taking an atom to be all the points that lie nearest to it.", "In its projected form, r²SCAN sees the spin density only along the direction that is being tested, so a tilt of the spins away from that direction has no exchange field. Symmetry lets the spins cant when they lie along some of these directions. The projected form leaves out the energy of that canting, which can exceed the whole anisotropy, and reverse its sign.", "The finest k-mesh has 5,832 points. The directions' energies are summed on it by tetrahedra, which have no smearing but converge more slowly with the k-mesh. The density, the spin and orbital moments and the elements' shares have a Gaussian smearing of 0.1 eV. The PAW data and the cutoff, of 627 eV, are the defaults of the DFT code."]}, "run_times": {"this_property": ["r²SCAN single point (16 atoms, 216 k-points, spin-polarised): 1.9 min on 8 vCPUs (Intel Xeon).", "NumPy and SciPy, dipolar sum over the spin density: 15 s on 8 vCPUs (Intel Xeon).", "r²SCAN single point with force-theorem magnetic anisotropy, continued from the converged state, 2 runs (16 atoms, 216 k-points, spin-polarised): 19 min (1,728-point k-mesh for the non-self-consistent bands) and 38 min (5,832-point k-mesh for the non-self-consistent bands) on 8 vCPUs (Intel Xeon).", "Together these used 7.9 vCPU-hours."]}}